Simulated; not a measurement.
{"material": "amorphous SiO₂/largely crystalline HfO₂ with an oxide layer of 50% Mo and 50% Zr", "family": "dipole layers between amorphous silica and largely crystalline hafnia", "design": {"dopant": "Zr", "codopant": "Mo", "share": 50}, "added_cations_1e14_per_cm2": {"Mo": 3.63, "Zr": 3.63}, "method": "Learned potentials made this structure. NEP89 quenched the two films, and PET-MAD relaxed them, and then, with every mass set to 25 u, melted the middle of the stack at 5000 K, held it at 3200 K for 4.5 ps, cooled it to 1400 K in 9 ps and then to 100 K, and relaxed it. r²SCAN at 500 eV (PAW, Γ point, dipole correction) then relaxed it for up to 12 steps, towards 0.12 eV/Å. Atoms tagged 0 stayed where the potentials put them, and those tagged 2 moved as one body. The undoped stacks' and crystalline oxides' values were calculated beforehand in the DFT code, with the same PAW files. A threshold shift is the vacuum step of a blank, which is the same stack with a layer of HfO₂, less this stack's.", "check_against_measurements": "This method missed its check: for six elements, differences between mean shifts were 0.32 V off, where 0.25 was allowed and predicting no change gives 0.44. That supports a large change's direction, and not its size. The other quantities are unchecked. No measured shift was compared for Mo. No measured shift was compared for Zr.", "limits": "There is no silicon channel, gate metal or fixed charge, and the layer was put at the interface by hand. The potentials have no explicit long-range electrostatics. PET-MAD's energies favour large dipoles more than r²SCAN's do, so it probably exaggerates differences between layers. The slab's free faces can set its gap. The melt's height is fixed by an assumed volume for each oxide, which the added thickness mostly repeats.", "note": "This is one small glass. Its step scatters from glass to glass by 0.6 to 1.2 V, depending on the layer, so only the mean of many is a prediction. A state's shares are as the DFT code divides it among the atoms, and another division would give other shares.", "zero_of_the_shifts": "The blank only adds HfO₂ to HfO₂, which should shift nothing, yet its vacuum step lies 0.26 ± 0.05 V from that of the stack with no layer, for an unknown cause. So the zero of these shifts is unsure by about that much, and those from the blank were mostly more negative than the measured ones. This layer's mean shift is negative from the blank and positive from the stack with no layer, so the calculation doesn't show which way it moves a threshold.", "threshold_shift_of_all_cells_V": {"mean": -0.153, "standard_error": 0.071, "cells": 123, "mean_from_the_stack_with_no_layer": 0.115}, "left_out_of_the_mean_because": "the gap was under 0.2 eV", "r2SCAN": {"vacuum_step_hafnia_less_silica_eV": -3.567, "slab_gap_eV": 0.021, "highest_filled_state_shares": {"O": 0.94, "Si": 0.06, "Hf": 0.0, "Mo": 0.0, "Zr": 0.0}, "lowest_empty_state_shares": {"O": 0.32, "Si": 0.0, "Hf": 0.02, "Mo": 0.63, "Zr": 0.03}, "threshold_shift_V": 1.978, "largest_force_left_eV_per_angstrom": 0.088, "dopants": {"Mo": {"effective_coordination_number": 4.0, "oxygen_bond_angstrom": 1.798, "share_of_its_oxygens_on_Si": 0.0, "share_of_its_oxygens_on_Hf": 0.53}, "Zr": {"effective_coordination_number": 4.67, "oxygen_bond_angstrom": 2.046, "share_of_its_oxygens_on_Si": 0.16, "share_of_its_oxygens_on_Hf": 0.42}}, "Si_O_Si_bridges": 46, "oxygens_on_one_Si": 4, "O_O_bonds": 0}, "structure_from_the_learned_potentials": {"cell_angstrom": [10.5, 10.5, 30.0], "elements": "O Si O O Si O O O O O O O Si Si O O Si Si O O Si O O O O O O Si Si O Si Si O Si Si Si O Si O O O Si Si O O O O O Si Si O O Si Si O O O O O O Si O O O O Si O O O O Si O O O O Hf O O Hf O O O O O O O Hf O O O O O O Hf O O O O Hf O O O Hf Hf O O Hf Hf O O O O O O O O Hf O Hf O Hf Hf O Hf O Hf O Hf O Hf Hf O Hf O O Hf O Hf Hf O O Hf O Hf O Mo O Mo O O O O O O O O Zr O Mo O O O O Zr O O Zr O O O Mo Zr", "tags": "1110101000100111000001001001111110110001010111110001001000010100101100101222221122111122212121221122121111222111111212221222212121112121222112111111111111111111111111111111", "positions_angstrom": [[1.474, 2.71, 9.172], [1.942, 8.034, 11.876], [9.806, 2.083, 11.132], [10.174, 3.996, 5.235], [5.59, 1.498, 11.795], [6.128, 1.006, 5.713], [5.63, 1.567, 10.191], [4.032, 7.667, 8.336], [0.287, 7.834, 7.551], [8.171, 8.088, 7.9], [1.118, 2.343, 18.891], [9.475, 1.37, 5.626], [5.433, 10.312, 6.607], [3.09, 3.134, 9.056], [9.801, 8.653, 9.885], [8.819, 10.282, 11.775], [9.619, 8.668, 8.301], [2.504, 10.096, 6.869], [2.319, 4.42, 5.613], [2.261, 8.677, 6.067], [0.765, 8.012, 6.006], [7.025, 6.892, 10.045], [1.303, 0.606, 6.496], [10.314, 9.224, 5.396], [8.627, 7.738, 12.03], [5.412, 8.695, 6.29], [7.575, 3.194, 5.537], [1.45, 5.41, 13.55], [4.775, 9.051, 11.876], [3.46, 3.942, 10.474], [7.198, 7.015, 11.66], [8.449, 1.23, 11.171], [10.185, 4.247, 9.899], [4.936, 7.294, 7.032], [3.082, 3.398, 11.956], [0.522, 2.946, 10.473], [6.409, 2.52, 7.839], [6.594, 1.3, 8.9], [6.242, 6.45, 7.479], [3.787, 1.756, 8.743], [8.523, 5.543, 8.459], [9.603, 8.907, 11.464], [10.264, 0.127, 6.28], [8.025, 1.095, 9.605], [1.565, 2.807, 11.732], [3.621, 0.0, 14.726], [7.337, 5.593, 12.48], [5.914, 7.91, 12.166], [9.132, 2.937, 5.943], [0.816, 5.0, 5.867], [6.099, 10.469, 8.09], [2.227, 7.932, 10.284], [6.217, 2.586, 6.214], [9.75, 4.507, 8.333], [1.547, 6.586, 12.455], [9.269, 3.171, 7.548], [0.504, 5.069, 7.465], [4.152, 6.164, 6.156], [0.719, 6.55, 5.303], [4.467, 9.252, 10.304], [3.755, 4.588, 6.386], [2.723, 4.426, 13.189], [2.544, 9.824, 8.461], [3.454, 4.271, 7.95], [0.592, 8.929, 12.11], [7.463, 6.754, 8.472], [4.388, 2.459, 12.382], [7.211, 1.858, 12.097], [3.888, 0.28, 6.466], [4.923, 3.544, 5.888], [3.3, 8.691, 9.328], [9.679, 10.195, 7.743], [1.343, 0.777, 20.859], [2.752, 2.446, 22.745], [0.027, 2.437, 22.94], [4.156, 7.687, 23.235], [2.785, 0.689, 24.696], [8.036, 0.689, 24.696], [10.146, 4.083, 19.086], [6.589, 0.607, 20.791], [0.02, 5.934, 22.944], [8.03, 4.188, 24.711], [3.873, 4.152, 21.047], [1.321, 4.288, 20.463], [1.106, 9.605, 14.822], [0.102, 0.43, 17.159], [9.403, 4.184, 23.235], [2.78, 4.186, 24.706], [0.346, 0.682, 24.755], [9.105, 4.026, 21.018], [2.744, 5.932, 22.748], [5.958, 9.28, 15.679], [7.994, 5.932, 22.75], [7.911, 5.915, 20.702], [8.003, 2.448, 22.75], [0.027, 9.432, 22.936], [0.752, 4.243, 17.301], [3.896, 7.634, 21.118], [1.494, 2.437, 24.327], [8.033, 7.685, 24.701], [1.344, 7.686, 20.9], [5.592, 7.692, 24.765], [5.192, 7.647, 19.487], [10.427, 0.644, 19.328], [1.691, 6.039, 15.036], [6.058, 4.329, 17.27], [4.156, 4.188, 23.235], [6.745, 2.44, 24.332], [5.273, 9.437, 22.943], [7.619, 5.951, 15.37], [9.54, 5.955, 19.504], [9.152, 7.813, 21.057], [5.726, 7.139, 17.232], [6.242, 2.386, 19.008], [6.638, 7.712, 20.881], [0.342, 7.685, 24.76], [5.24, 4.239, 19.354], [5.596, 0.688, 24.758], [9.408, 7.683, 23.232], [5.589, 4.188, 24.764], [7.796, 9.422, 20.627], [4.162, 0.69, 23.231], [2.781, 7.685, 24.702], [6.74, 5.937, 24.335], [5.278, 2.441, 22.942], [7.7, 2.385, 20.644], [5.27, 5.94, 22.949], [2.471, 9.45, 20.669], [2.751, 9.436, 22.747], [2.525, 5.978, 20.59], [10.488, 7.756, 19.336], [8.533, 4.552, 17.696], [1.493, 9.432, 24.327], [3.881, 0.839, 20.941], [8.003, 9.435, 22.748], [2.432, 2.528, 20.636], [0.339, 4.184, 24.761], [9.413, 0.684, 23.23], [6.743, 9.437, 24.329], [8.97, 2.333, 18.95], [1.123, 9.495, 19.153], [1.489, 5.932, 24.331], [3.941, 9.325, 19.287], [5.115, 0.599, 19.333], [6.576, 5.917, 19.163], [2.286, 3.228, 17.407], [8.907, 9.228, 15.607], [7.14, 6.062, 17.105], [9.052, 9.488, 18.954], [1.517, 6.415, 18.769], [0.477, 7.901, 17.073], [7.931, 3.256, 15.144], [6.395, 9.386, 18.901], [4.493, 0.498, 17.322], [10.392, 4.838, 13.593], [9.14, 0.677, 21.02], [7.538, 2.878, 17.068], [3.269, 8.234, 16.534], [4.257, 9.734, 16.058], [3.332, 8.606, 12.551], [8.282, 7.33, 17.635], [5.323, 10.498, 12.382], [7.494, 0.84, 17.046], [7.472, 9.44, 17.075], [2.336, 2.152, 16.133], [6.606, 4.141, 20.849], [8.433, 4.739, 13.911], [3.609, 2.74, 18.87], [3.258, 4.67, 16.946], [4.029, 5.961, 19.172], [0.099, 9.454, 16.151], [2.199, 6.522, 16.835]]}, "structure_after_r2SCAN": {"cell_angstrom": [10.5, 10.5, 30.0], "elements": "O Si O O Si O O O O O O O Si Si O O Si Si O O Si O O O O O O Si Si O Si Si O Si Si Si O Si O O O Si Si O O O O O Si Si O O Si Si O O O O O O Si O O O O Si O O O O Si O O O O Hf O O Hf O O O O O O O Hf O O O O O O Hf O O O O Hf O O O Hf Hf O O Hf Hf O O O O O O O O Hf O Hf O Hf Hf O Hf O Hf O Hf O Hf Hf O Hf O O Hf O Hf Hf O O Hf O Hf O Mo O Mo O O O O O O O O Zr O Mo O O O O Zr O O Zr O O O Mo Zr", "tags": "1110101000100111000001001001111110110001010111110001001000010100101100101222221122111122212121221122121111222111111212221222212121112121222112111111111111111111111111111111", "positions_angstrom": [[1.522, 2.694, 9.208], [2.005, 8.093, 11.831], [9.866, 2.108, 11.149], [10.174, 3.996, 5.235], [5.663, 1.502, 11.786], [6.128, 1.006, 5.713], [5.653, 1.574, 10.196], [4.032, 7.667, 8.336], [0.287, 7.834, 7.551], [8.171, 8.088, 7.9], [1.959, 2.872, 18.651], [9.475, 1.37, 5.626], [5.433, 10.312, 6.607], [3.139, 3.096, 9.024], [9.827, 8.647, 9.89], [8.889, 10.306, 11.762], [9.619, 8.668, 8.301], [2.504, 10.096, 6.869], [2.319, 4.42, 5.613], [2.261, 8.677, 6.067], [0.765, 8.012, 6.006], [7.038, 6.936, 10.04], [1.303, 0.606, 6.496], [10.314, 9.224, 5.396], [8.664, 7.754, 12.049], [5.412, 8.695, 6.29], [7.575, 3.194, 5.537], [1.775, 5.546, 13.486], [4.83, 9.067, 11.839], [3.569, 3.881, 10.439], [7.231, 7.05, 11.638], [8.504, 1.252, 11.151], [10.208, 4.263, 9.9], [4.936, 7.294, 7.032], [3.189, 3.41, 11.932], [0.575, 2.986, 10.483], [6.409, 2.52, 7.839], [6.594, 1.3, 8.9], [6.242, 6.45, 7.479], [3.829, 1.73, 8.686], [8.523, 5.543, 8.459], [9.646, 8.918, 11.461], [10.264, 0.127, 6.28], [8.043, 1.117, 9.601], [1.612, 2.944, 11.765], [4.277, 0.481, 14.643], [7.412, 5.614, 12.419], [5.944, 7.911, 12.174], [9.132, 2.937, 5.943], [0.816, 5.0, 5.867], [6.099, 10.469, 8.09], [2.239, 8.023, 10.25], [6.217, 2.586, 6.214], [9.75, 4.507, 8.333], [1.727, 6.58, 12.271], [9.269, 3.171, 7.548], [0.504, 5.069, 7.465], [4.152, 6.164, 6.156], [0.719, 6.55, 5.303], [4.526, 9.257, 10.273], [3.755, 4.588, 6.386], [2.975, 4.49, 13.154], [2.544, 9.824, 8.461], [3.454, 4.271, 7.95], [0.62, 8.906, 12.156], [7.463, 6.754, 8.472], [4.448, 2.431, 12.39], [7.275, 1.867, 12.094], [3.888, 0.28, 6.466], [4.923, 3.544, 5.888], [3.338, 8.723, 9.304], [9.679, 10.195, 7.743], [2.242, 1.291, 20.623], [3.639, 2.938, 22.531], [0.913, 2.93, 22.726], [5.043, 8.179, 23.021], [3.671, 1.181, 24.482], [8.922, 1.182, 24.482], [10.99, 4.568, 18.802], [7.502, 1.07, 20.592], [0.907, 6.426, 22.73], [8.917, 4.68, 24.497], [4.75, 4.622, 20.881], [2.206, 4.809, 20.232], [1.824, 10.099, 14.562], [0.962, 0.93, 16.945], [10.29, 4.677, 23.022], [3.667, 4.678, 24.492], [1.232, 1.175, 24.541], [10.002, 4.529, 20.797], [3.63, 6.424, 22.534], [6.676, 9.777, 15.458], [8.88, 6.424, 22.536], [8.825, 6.402, 20.476], [8.889, 2.94, 22.536], [0.913, 9.924, 22.722], [1.675, 4.945, 17.171], [4.777, 8.132, 20.927], [2.38, 2.929, 24.114], [8.919, 8.177, 24.487], [2.216, 8.208, 20.732], [6.478, 8.184, 24.551], [6.079, 8.109, 19.305], [11.311, 1.139, 19.095], [2.174, 6.384, 14.828], [6.831, 4.799, 17.156], [5.043, 4.681, 23.021], [7.631, 2.932, 24.118], [6.159, 9.929, 22.729], [8.216, 6.296, 15.158], [10.422, 6.463, 19.226], [10.048, 8.277, 20.859], [6.528, 7.648, 17.07], [7.092, 2.859, 18.862], [7.535, 8.181, 20.7], [1.228, 8.178, 24.546], [6.103, 4.727, 19.196], [6.483, 1.181, 24.544], [10.295, 8.175, 23.018], [6.476, 4.68, 24.55], [8.699, 9.89, 20.408], [5.048, 1.182, 23.017], [3.667, 8.177, 24.489], [7.627, 6.43, 24.121], [6.164, 2.933, 22.728], [8.584, 2.864, 20.445], [6.156, 6.432, 22.735], [3.357, 9.955, 20.449], [3.637, 9.928, 22.533], [3.386, 6.498, 20.378], [11.394, 8.267, 19.121], [9.352, 4.959, 17.459], [2.379, 9.925, 24.114], [4.782, 1.331, 20.714], [8.889, 9.928, 22.534], [3.304, 3.053, 20.397], [1.225, 4.676, 24.548], [10.3, 1.177, 23.016], [7.629, 9.929, 24.116], [9.826, 2.788, 18.751], [2.03, 10.002, 18.938], [2.375, 6.424, 24.118], [4.835, 9.782, 19.096], [6.03, 1.032, 19.123], [7.472, 6.403, 18.974], [3.182, 3.769, 17.183], [9.677, 9.781, 15.394], [7.898, 6.5, 16.903], [9.958, 9.941, 18.769], [2.472, 7.034, 18.579], [1.243, 8.412, 16.865], [8.37, 3.523, 15.005], [7.286, 9.817, 18.729], [5.255, 0.97, 17.179], [10.736, 4.985, 13.653], [10.044, 1.16, 20.82], [8.276, 3.272, 16.953], [4.001, 8.687, 16.316], [4.978, 10.189, 15.921], [3.38, 8.678, 12.529], [9.08, 7.787, 17.309], [5.432, 10.484, 12.345], [8.243, 1.229, 17.007], [8.206, 9.826, 16.8], [3.168, 2.724, 15.889], [7.51, 4.63, 20.664], [8.769, 4.935, 13.706], [4.477, 3.316, 18.659], [4.127, 5.26, 16.663], [4.933, 6.423, 19.038], [0.879, 9.956, 15.93], [2.894, 6.9, 16.549]]}, "run_times": ["melt and quench of 2 cells with the learned potential PET-MAD, 64 runs (172 atoms): 2,144 to 6,633 s each on 4 vCPUs (AMD EPYC, Intel Xeon).", "r²SCAN relaxation, 127 runs (172 atoms): 118 to 975 s each on 16 vCPUs (AMD EPYC, Intel Xeon).", "HSE06 single point, 4 runs (172 atoms): 532 to 841 s each on 16 vCPUs (AMD EPYC)."]}